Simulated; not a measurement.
{"formula": "LaCuGaAl", "space_group": "R3m", "property": "relaxed structure and formation energy", "method": {"name": "r²SCAN", "program": "dft", "known_error": "On alloys and other crystals with few anions or none in our tests, it missed measured formation enthalpies by 0.05 eV per atom and volumes by 1.5% on average. Its competing phases and elements may have used any of our builds. Put on one zero, their energies agreed within 0.13 meV per atom in nine of ten, but about one magnetic run in fifty ended in another state."}, "notes": ["A learned potential took the relaxation's first steps, and DFT finished it. No distortion of lower symmetry was looked for, except any that an order of spins or orbitals brings, so the crystal may be unstable against one.", "The hull is built from a list of measured and predicted phases of these elements, in the same method. Most of those were relaxed by a learned potential and then loosely by DFT, which in a few left the potential's cell as it was.", "In our tests the cohesive energies of 22 transition metals missed by 0.4 eV per atom on average, and a compound carries its elements' errors in proportion.", "The states at the Fermi level are averaged over about 0.1 eV.", "The formation energy is relative to double hcp La, fcc Cu, α-Ga and fcc Al.", "Our list of phases has no other structure of this formula, so none was compared."], "values": {"formation_energy_eV_per_atom": -0.483, "energy_above_hull_meV_per_atom": 102, "cohesive_energy_eV_per_atom": 4.05, "band_gap_eV": 0.0, "states_at_fermi_level_per_eV_per_atom": 0.54, "unenhanced_sommerfeld_coefficient_mJ_per_K2_per_mol_of_atoms": 1.27, "density_g_per_cm3": 5.88, "volume_Å3_per_atom": 21.13, "magnetic_order": "none", "dimensions_of_bonding": 3, "is_polar": true, "nearest_neighbours_Å": {"Cu–Al": 2.49, "Cu–Ga": 2.51, "La–Ga": 3.19}, "neighbours": {"La": "4 Ga (3 at 3.19 and 1 at 3.49 Å), 4 Al (3 at 3.25 and 1 at 3.40 Å) and 6 Cu (3 at 3.68 and 3 at 3.70 Å)", "Cu": "3 Al at 2.49 Å, 3 Ga at 2.51 Å and 6 La (3 at 3.68 and 3 at 3.70 Å)", "Ga": "3 Cu at 2.51 Å, 3 Al at 2.75 Å and 4 La (3 at 3.19 and 1 at 3.49 Å)", "Al": "3 Cu at 2.49 Å, 3 Ga at 2.75 Å and 4 La (3 at 3.25 and 1 at 3.40 Å)"}, "lowest_mixture_of_other_formulas": [{"formula": "La2Cu5Al5", "space_group": "Pmmm", "share_of_atoms": 0.6, "formation_energy_eV_per_atom": -0.451, "structure_is_from": "Alexandria"}, {"formula": "La2Ga3", "space_group": "Cmcm", "share_of_atoms": 0.25, "formation_energy_eV_per_atom": -0.768, "structure_is_from": "Alexandria"}, {"formula": "LaGa2", "space_group": "P6/mmm", "share_of_atoms": 0.15, "formation_energy_eV_per_atom": -0.819, "structure_is_from": "the Materials Project"}], "energy_above_that_mixture_meV_per_atom": 102}, "structure": {"cell": {"a": 4.185, "c": 16.723}, "sites": [["La", "3a", 0, 0, 0], ["Cu", "3a", 0, 0, 0.5005], ["Ga", "3a", 0, 0, 0.2087], ["Al", "3a", 0, 0, 0.7968]], "relaxed_in": "r²SCAN", "before_relaxation": {"source": "a calculated one from the Alexandria database", "space_group": "R3m", "cell": {"a": 4.208, "c": 16.741}, "sites": [["La", "3a", 0, 0, 0], ["Cu", "3a", 0, 0, 0.4998], ["Ga", "3a", 0, 0, 0.2106], ["Al", "3a", 0, 0, 0.7948]]}}, "notes_on_the_results": {"notes": ["No lower state came from starting with parallel or opposed spins."]}, "run_times": {"relaxation_and_ground_state": ["The learned potential PET-MAD, first guess at the structure, which DFT may not use (4 atoms): 22 s on 4 vCPUs (AMD EPYC).", "r²SCAN single point, 7 runs: from 6 s (4 atoms, 784 k-points, light settings) to 27 s (8 atoms, 392 k-points, spin-polarised, light settings) on 4 vCPUs, summing to 82 s.", "r²SCAN single point, 2 runs (8 atoms, spin-polarised, light settings): 9 s (250 k-points) and 13 s (392 k-points) on 16 vCPUs (AMD EPYC).", "r²SCAN relaxation (4 atoms, 500 k-points, 5 steps): 16 s on 4 vCPUs (AMD EPYC).", "r²SCAN relaxation (4 atoms, 2,560 k-points, 5 steps): 12 s on 16 vCPUs (AMD EPYC).", "r²SCAN single point with band energies (4 atoms, 675 k-points, bands at 264 k-points): 38 s on 4 vCPUs (Intel Xeon).", "Together these used 20 vCPU-minutes."]}}